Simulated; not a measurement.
{"formula": "CsV2O4(IO3)3", "space_group": "Ima2", "property": "spin–orbit splittings at the band edges", "method": {"name": "r²SCAN with spin–orbit coupling", "program": "dft", "known_error": "In our tests on 11 semiconductors with no atom heavier than tellurium, r²SCAN's split-off energies were typically 5% under the measured ones (in Carrier and Wei, arXiv:cond-mat/0403409), while its gaps are usually too narrow, and its spin splittings have had only one test against measurement (Sakano et al., arXiv:1205.3005)."}, "notes": ["The bands, and so the gap, were made self-consistent with spin–orbit coupling, with no atom moved.", "Coordinates of k are in the reciprocal axes of the conventional cell.", "The remaining notes are on the crystal's structure and ground state.", "The gap in r²SCAN is typically 20 to 30% too narrow, by our tests."], "structure": {"cell": {"a": 13.883, "b": 10.477, "c": 8.155}, "sites": [["Cs", "4b", 0.25, 0.1087, 0.0002], ["V", "8c", 0.129, 0.0169, 0.492], ["I", "4b", 0.25, 0.7312, 0.2198], ["I", "8c", 0.0075, 0.2446, 0.2661], ["O", "4a", 0, 0, 0.5299], ["O", "4b", 0.25, 0.5134, 0.9119], ["O", "4b", 0.25, 0.6718, 0.4256], ["O", "8c", 0.0198, 0.1662, 0.9524], ["O", "8c", 0.0979, 0.6454, 0.8082], ["O", "8c", 0.1041, 0.123, 0.3005], ["O", "8c", 0.1517, 0.1276, 0.6227], ["O", "8c", 0.1491, 0.6286, 0.1467]], "relaxed_in": "r²SCAN", "starting_structure": "a measured one from the Crystallography Open Database"}, "values": {"r²SCAN_gap_without_the_coupling_eV": 1.78, "r²SCAN_gap_with_the_coupling_eV": 1.77, "valence_top_at": "near k = (0.75, 0, 0)", "conduction_bottom_at": "zone-boundary point k = (1, 0, 0)", "valence_spin_splitting_meV": 2, "conduction_spin_splitting_meV": 0, "conduction_spin_splitting_coefficient_α_eV_Å": "under 0.05"}, "ground_state": {"method": "r²SCAN", "program": "dft", "energy_above_hull_meV_per_atom": 0, "magnetic_order": "none"}, "notes_on_the_results": {"notes": ["Without the coupling, neither edge is a threefold level that lies clear of the other bands, so no split-off energy is given.", "Spins at the valence edge: the band's two branches lie 2.4 meV apart. The edge lies 0.113 Å⁻¹ from the zone-boundary point k = (1, 0, 0), where time reversal makes them meet, and 15 meV higher than the band there. That is more than the splitting, so the edge has been moved by something else, and no linear coefficient describes it. Close to that point the band's branches part by 2αk, with α of 0.11 eV Å along [1 0 0] and next to nothing across it, which doesn't count as the edge's.", "Spins at the conduction edge: the band's two branches lie within 1 meV of each other. Near the zone-boundary point k = (1, 0, 0) they have no splitting that is linear in k, or one with a coefficient under 0.05 eV Å. The fit gives about 0.045, which is too small to be resolved here."]}, "run_times": {"this_property": ["r²SCAN+SOC single point with band energies (38 atoms, 3×3×3 k-mesh, with a search for the band edges over many further k-points): 3.0 min on 16 vCPUs (AMD EPYC)."]}}